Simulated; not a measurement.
{"property": "migration barrier of a dopant or an impurity", "host": "Al2O3", "host_structure": "corundum", "guest": "P", "defect": "interstitial P", "charge": 5, "unpaired_electrons": 0, "choice_of_charge": "A rough first look in r²SCAN tried the charges +5, +3, +1 and −1. This one was taken as the lowest of those over part of the gap. It needn't be the stable one at a given Fermi level.", "definition": "The highest point of the lowest path that was found on which the guest can travel without end in at least one direction, counted from the defect's lowest form (a form is a relaxed local minimum), at a fixed charge and spin. As for diffusion in equilibrium, the path needn't pass through that form, though a guest that starts there has to get out of it first. The guest may take a host atom's site while that atom stays beside it (within 3.3 Å for the lowest form, unless the path has a lower one, and about 4.7 Å on the way, or 0.3 Å more in the larger cell). It leaves out the energy to form the defect, and any trapping at others.", "method": "Plane-wave PAW DFT in our DFT code, on the host's r²SCAN lattice, with the supercell fixed and all atoms free. Forms were relaxed from many starts and joined by climbing-image elastic bands, in r²SCAN at 420 eV, in 80 sites with one mean-value k-point. The search then went on from its low forms and hops in 270 sites with the Γ point. In all it took 155 relaxations and 139 bands in r²SCAN. r²SCAN's barrier is from single points on the deciding structures, at 520 eV with one mean-value k-point. HSE06's adds to each of those the change from r²SCAN to HSE06 in the 80-site cell, where both relaxed the forms and the bands. HSE06 had no search of its own. The barrier has no spin polarisation. Single points at 420 eV, with the searches' k-points, then tested the lowest form and the highest saddle against r²SCAN's triplet and, if that lay under 2.5 eV above, against a start with opposite spins. Warnings about magnetism can come from those. A charged cell has a uniform background, and no correction, which would nearly cancel in a barrier. There is no zero-point, thermal, spin–orbit or added dispersion term.", "known_errors": "Against measured barriers of interstitials, r²SCAN missed 13 in covalent semiconductors, mostly silicon, by 0.11 eV on average (at worst 0.75 too low); 5 of H, Li and He in TiO₂, SnO₂ and In₂O₃ by 0.42 eV on average (at worst 1.15 too low); and 10 loosely measured ones, most in nitrides, by 0.43 eV on average (at worst 1.15 too low). HSE06 did about as well. None was of a halogen or in HfO₂, ZrO₂ or Al₂O₃, and a measured barrier can include trapping or be along a harder direction. The search can miss a lower form or path. A second one, with other random starts and twice the effort, moved 3 of 97 barriers by over 0.1 eV. VASP, on the same structures, came within 0.02 eV of 18 r²SCAN barriers of closed-shell defects in hosts with a gap, on average, and 0.11 at worst.", "doubts": ["Some of these results are doubtful; see the notes after them."], "migration_barrier_eV": {"r2SCAN": 3.81, "HSE06": 3.7}, "r2SCAN_barrier_is_for_travel": "in all three dimensions", "directions": {"about": "These are r²SCAN's as relaxed, and those by extent count from form A. Directions and planes are in the conventional cell, and stand for their equivalents, which together may span more dimensions than one path does. All but the lowest had a lighter search, and so are upper bounds.", "r2SCAN_barriers_by_extent_of_travel_eV": {"in all three dimensions": 3.81}}, "path": {"about": "Structures and energies here are r²SCAN's as relaxed, before the final single points, and energies count from form A. A letter stands for all of a form's copies by symmetry, and a hop may be taken either way. Up to five of the lowest forms are listed, with those on the path. Other atoms than those named may lie well off their sites.", "forms": {"A": {"r2SCAN_energy_eV": 0.0, "is": "P 0.9 Å from a site of Al, with a displaced Al atom 2.6 Å from it. Nearest to the guest are 4 O at 1.53 to 1.64 Å."}, "B": {"r2SCAN_energy_eV": 0.75, "is": "P on a site of Al, with a displaced Al atom 2.9 Å from it. Nearest to the guest are 5 O at 1.61 to 1.77 Å and 1 O at 2.07 Å."}, "C": {"r2SCAN_energy_eV": 0.75, "is": "P 0.5 Å from a site of Al, with a displaced Al atom 2.3 Å from it. Nearest to the guest are 6 O at 1.65 to 1.81 Å."}, "D": {"r2SCAN_energy_eV": 0.83, "is": "P between the sites. Nearest to the guest are 6 O at 1.70 Å."}, "E": {"r2SCAN_energy_eV": 0.97, "is": "P on a site of Al, with a displaced Al atom 2.9 Å from it. Nearest to the guest are 6 O at 1.64 to 1.94 Å."}, "F": {"r2SCAN_energy_eV": 1.69, "is": "P 0.9 Å from a site of Al, with a displaced Al atom 2.6 Å from it. Nearest to the guest are 4 O at 1.53 to 1.62 Å."}, "G": {"r2SCAN_energy_eV": 1.79, "is": "P between the sites, with a displaced Al atom 4.0 Å from it. Nearest to the guest are 4 O at 1.49 to 1.59 Å."}, "H": {"r2SCAN_energy_eV": 2.53, "is": "P between the sites, with a displaced Al atom 2.9 Å from it. Nearest to the guest are 4 O at 1.51 to 1.56 Å."}, "I": {"r2SCAN_energy_eV": 2.72, "is": "P between the sites, with a displaced Al atom 3.8 Å from it. Nearest to the guest are 4 O at 1.50 to 1.62 Å."}}, "hops": [{"hop": 1, "between": ["A", "F"], "largest_moves": "Al by 1.4 Å", "r2SCAN_energies_along_it_eV": [0.0, 0.39, 1.41, 1.79, 1.69]}, {"hop": 2, "between": ["E", "F"], "largest_moves": "Al by 2.6 Å and P by 0.7 Å", "r2SCAN_energies_along_it_eV": [0.97, 1.48, 3.21, 3.54, 3.81, 3.21, 2.38, 1.78, 1.69], "is_the_highest": true}, {"hop": 3, "between": ["B", "E"], "largest_moves": "Al by 1.4 Å", "r2SCAN_energies_along_it_eV": [0.75, 1.14, 1.54, 1.22, 0.97]}, {"hop": 4, "between": ["B", "I"], "largest_moves": "P by 1.3 Å", "r2SCAN_energies_along_it_eV": [0.75, 1.55, 3.33, 2.83, 2.72]}, {"hop": 5, "between": ["G", "I"], "largest_moves": "Al by 1.4 Å", "r2SCAN_energies_along_it_eV": [1.79, 2.44, 3.11, 2.89, 2.72]}, {"hop": 6, "between": ["H", "G"], "largest_moves": "Al by 2.1 Å", "r2SCAN_energies_along_it_eV": [2.53, 2.66, 2.87, 2.88, 2.49, 1.79]}, {"hop": 7, "between": ["H", "A"], "largest_moves": "Al by 1.3 Å and P by 1.1 Å", "r2SCAN_energies_along_it_eV": [2.53, 2.89, 3.25, 2.52, 1.39, 0.44, 0.0]}, {"hop": 8, "between": ["A", "A"], "largest_moves": "O by 0.7 Å, O by 0.7 Å and P by 0.5 Å", "r2SCAN_energies_along_it_eV": [0.0, 0.15, 0.25, 0.14, 0.0]}], "a_sequence_of_hops_that_repeats": [1, 2, 3, 4, 5, 6, 7, 8, 1, 2, 3, 4, 5, 6, 7, 8], "at_the_highest_saddle": "Nearest to the guest are 6 O at 1.59 to 1.98 Å."}, "r2SCAN_as_relaxed_by_sites_in_the_supercell_eV": {"80": 3.1, "270": 3.81, "80, for the larger cell's form and saddle": 2.9}, "structures": {"about": "The cells are the host's r²SCAN ones. The atoms are those within 4.5 Å of the guest, in Å from it, as r²SCAN relaxed them. The saddle needn't lie beside the lowest form.", "space_group": "R-3c (167)", "conventional_cell_ang": [[4.759, 0.0, 0.0], [-2.379, 4.121, 0.0], [0.0, 0.0, 12.995]], "supercell_ang": [[-7.138, -12.364, 0.0], [-7.138, 12.364, 0.0], [0.0, -8.242, -12.995]], "lowest_form": ["P 0.00 0.00 0.00", "O -0.48 -1.34 0.56", "O -0.58 1.31 0.55", "O 1.52 0.03 0.30", "O -0.92 0.02 -1.35", "O 1.07 -1.49 -1.78", "O 1.20 1.43 -1.80", "Al 0.40 0.00 -2.59", "Al -2.25 1.49 -0.36", "Al 0.29 -2.84 -0.42", "Al -2.19 -1.37 1.40", "O -2.99 0.02 0.45", "Al 2.64 1.44 -0.46", "O -1.44 -0.08 2.69", "Al 0.28 2.80 1.39", "O 1.16 -1.39 2.67", "Al 2.60 -1.39 1.35", "O 1.00 1.52 2.68", "Al 0.25 0.02 3.34", "O -1.40 2.60 -1.71", "O 1.88 -2.82 0.45", "O -1.16 -2.74 -1.70", "O 1.87 2.84 0.45", "Al -2.17 -1.51 -2.58", "O 3.35 0.14 -1.73", "Al 0.26 2.85 -2.55", "O -0.47 1.30 -3.72", "O -0.55 -1.26 -3.73", "O -1.42 -2.61 2.66", "Al 2.76 -1.42 -2.54", "O -1.20 2.77 2.64", "O -2.84 -2.83 0.47", "Al -2.21 1.49 -3.12", "O -2.88 2.91 0.48", "O -3.51 1.34 -1.73", "Al 0.33 -2.82 -3.05", "O -0.66 -4.11 0.47", "O -0.66 4.11 0.46", "O 3.31 -0.09 2.59", "O 1.79 -0.03 -3.84", "Al -2.19 1.44 3.47", "Al 2.70 1.48 -3.08", "O -3.74 -1.46 -1.69", "O 4.22 -1.24 0.45", "O 4.24 1.28 0.44", "Al 0.24 -2.81 3.46", "O 1.01 -4.01 -1.72"], "highest_saddle": ["P 0.00 0.00 0.00", "O -1.35 0.10 -0.84", "O 0.81 -1.13 -0.87", "O -0.66 -1.20 1.03", "O 0.86 1.33 -0.79", "O -0.43 1.21 1.23", "O 1.72 0.01 0.97", "Al -2.35 -1.33 -0.07", "Al 1.15 0.49 2.47", "Al 2.52 -1.37 -0.11", "Al 0.09 2.92 -0.09", "Al 2.58 1.55 0.41", "Al 0.06 -2.61 -1.80", "Al -2.25 1.46 -1.81", "O -2.99 -0.05 1.27", "O -1.57 -2.75 -0.94", "Al 0.11 -2.65 2.03", "O 1.79 -2.53 1.26", "O -1.52 2.90 -0.90", "O 3.28 0.17 -0.89", "O 1.55 2.81 1.22", "Al 2.38 1.39 -2.04", "Al -2.32 1.43 2.13", "O 0.83 -1.12 3.21", "O -0.69 -1.42 -3.14", "O -0.82 1.50 -3.14", "O 1.74 0.17 -3.20", "Al -2.37 -1.27 2.64", "O -1.57 0.19 3.45", "Al 0.05 0.08 -3.80", "Al 2.66 -1.45 2.60", "Al 0.10 3.00 2.68", "O 0.77 1.60 3.65", "O -2.96 -2.53 1.27", "O -3.94 -1.18 -0.93", "O 1.01 -3.99 -0.92", "O -3.90 1.33 -0.93", "O -0.62 4.03 1.26", "O 3.13 2.78 -0.85", "O -2.99 0.20 -3.09", "O 1.53 -2.63 -3.08", "O 3.94 -1.29 1.23", "O -0.63 -4.11 1.23", "O 3.21 -2.78 -0.95", "O -3.17 2.80 1.24", "O 1.03 4.21 -0.94", "O -1.31 -2.59 3.37", "O 1.71 2.72 -3.11"]}, "notes_on_the_results": {"doubts": ["r²SCAN's barrier changed by +0.91 eV from the smaller supercell to the larger, so it may not be converged in the cell's size."]}, "warnings_in_any_run_including_those_set_aside": {"cutoff_below_recommended": "The cutoff of 420 eV is below the recommended 500 eV.", "changed_spin": "The magnetic moment of an atom or the cell changed by 0.1 Bohr magnetons between two SCF runs.", "barrier_in_doubt": "The path is highest at an end point, so it has no barrier, to the accuracy of force_tolerance.", "neb_end_point": "The first end point is at least 0.198 eV higher than another geometry on the same side of the energy maximum, so the barrier from this end point is underestimated."}, "run_times": ["a first look at one charge, with several r²SCAN relaxations side by side, in our DFT code (81 atoms): 164 s on 16 vCPUs (AMD EPYC).", "a stretch of the search, which is many r²SCAN relaxations and elastic bands, in our DFT code, 3 runs (81 to 271 atoms): 338 to 5,464 s each on 16 vCPUs (AMD EPYC).", "r²SCAN single point, in our DFT code, 2 runs (81 atoms): 11 to 13 s each on 16 vCPUs (AMD EPYC).", "r²SCAN single point, at the higher cutoff and on the finer mesh, in our DFT code, 2 runs (271 atoms): 46 to 49 s each on 16 vCPUs (AMD EPYC).", "relaxations in r²SCAN and then in HSE06, in our DFT code (81 atoms): 49 s on 16 vCPUs (AMD EPYC).", "elastic bands in r²SCAN and then in HSE06, with their ends' relaxations, in our DFT code (81 atoms): 219 s on 16 vCPUs (AMD EPYC).", "HSE06 single point, in our DFT code (81 atoms): 29 s on 16 vCPUs (AMD EPYC).", "r²SCAN single points that test a closed shell against spin-polarised states, in our DFT code, 3 runs (81 to 271 atoms): 31 to 109 s each on 16 vCPUs (AMD EPYC)."]}